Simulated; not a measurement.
{"formula": "Ca3Au2In3", "space_group": "P-62m", "property": "plasma frequency and Fermi velocity", "method": {"name": "r²SCAN", "program": "The DFT code and BoltzTraP2 26.3.1", "known_error": "In our tests on 28 metals, its plasma frequencies missed the measured ones by 13% in the median and were mostly too high, most of all in the magnets Fe and FeSn, at 1.7 and 2.6 times the measured."}, "notes": ["BoltzTraP2 interpolated the bands from 247 irreducible k-points. The sums over the Fermi surface are at 300 K, without spin–orbit coupling. The plasma frequency is Drude's, unscreened. All electrons are taken to have one mean free path λ, which isn't calculated. Correlations that make electrons heavier are left out."], "values": {"plasma_frequency_eV": 5.2, "rms_fermi_velocity_1e5_m_per_s": 7.74, "resistivity_times_mean_free_path_1e-16_ohm_m2": 15.4, "lowest_plasma_frequency_eV": 5.12, "highest_plasma_frequency_eV": 5.37, "resistivity_times_mean_free_path_along_best_axis_1e-16_ohm_m2": 13.4, "resistivity_times_mean_free_path_along_worst_axis_1e-16_ohm_m2": 16.7}, "structure": {"cell": {"a": 7.763, "c": 3.889}, "sites": [["Ca", "3f", 0.4092, 0, 0], ["Au", "2d", "1/3", "2/3", 0.5], ["In", "3g", 0.7669, 0, 0.5]], "relaxed_in": "r²SCAN", "starting_structure": "a calculated one from the Alexandria database"}, "ground_state": {"method": "r²SCAN", "program": "dft", "energy_above_hull_meV_per_atom": 47, "magnetic_order": "none"}, "notes_on_the_results": {"notes": ["The plasma frequency is 5.12 eV in the ab plane and 5.37 along c, with a root mean square of 5.20. On their own k-mesh, these sums have 0.44 states per eV and atom at the Fermi level.", "The resistivity times λ is 16.7 × 10⁻¹⁶ Ω m² in the ab plane and 13.4 along c, with a harmonic mean of 15.4."]}, "run_times": {"this_property": ["r²SCAN single point with band energies, 2 runs (8 atoms, 250 k-points): 22 s (bands at 49 k-points) and 45 s (bands at 108 k-points) on 4 vCPUs (AMD EPYC).", "r²SCAN single point with band energies, 3 runs (8 atoms, 250 k-points): from 13 s (bands at 247 k-points) to 22 s (bands at 320 k-points) on 16 vCPUs (AMD EPYC), summing to 57 s.", "BoltzTraP2, band interpolation and Boltzmann transport, 3 runs (8 atoms, 6 bands): from 14 s (49 irreducible k-points) to 17 s (247 irreducible k-points) on 4 vCPUs (AMD EPYC), summing to 47 s.", "Together these used 23 vCPU-minutes."]}}